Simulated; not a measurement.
{"formula": "AcAu3Si", "space_group": "I4mm", "property": "plasma frequency and Fermi velocity", "method": {"name": "r²SCAN", "program": "The DFT code and BoltzTraP2 26.3.1", "known_error": "In our tests on 28 metals, its plasma frequencies missed the measured ones by 13% in the median and were mostly too high, most of all in the magnets Fe and FeSn, at 1.7 and 2.6 times the measured."}, "notes": ["BoltzTraP2 interpolated the bands from 1221 irreducible k-points. The sums over the Fermi surface are at 300 K, without spin–orbit coupling. The plasma frequency is Drude's, unscreened. All electrons are taken to have one mean free path λ, which isn't calculated. Correlations that make electrons heavier are left out."], "structure": {"cell": {"a": 4.626, "c": 10.242}, "sites": [["Ac", "2a", 0, 0, 0], ["Au", "2a", 0, 0, 0.409], ["Au", "4b", 0, 0.5, 0.2397], ["Si", "2a", 0, 0, 0.6447]], "relaxed_in": "r²SCAN", "starting_structure": "a calculated one from the Alexandria database"}, "values": {"plasma_frequency_eV": 4.69, "rms_fermi_velocity_1e5_m_per_s": 6.52, "resistivity_times_mean_free_path_1e-16_ohm_m2": 16.1, "lowest_plasma_frequency_eV": 4.57, "highest_plasma_frequency_eV": 4.92, "resistivity_times_mean_free_path_along_best_axis_1e-16_ohm_m2": 15.9, "resistivity_times_mean_free_path_along_worst_axis_1e-16_ohm_m2": 16.5}, "ground_state": {"method": "r²SCAN", "program": "dft", "energy_above_hull_meV_per_atom": 0, "magnetic_order": "none"}, "notes_on_the_results": {"notes": ["The plasma frequency is 4.57 eV in the ab plane and 4.92 along c, with a root mean square of 4.69. On their own k-mesh, these sums have 0.43 states per eV and atom at the Fermi level.", "The resistivity times λ is 15.9 × 10⁻¹⁶ Ω m² in the ab plane and 16.5 along c, with a harmonic mean of 16.1."]}, "run_times": {"this_property": ["r²SCAN single point with band energies, 5 runs (5 atoms, 400 k-points): from 38 s (bands at 84 k-points) to 86 s (bands at 320 k-points) on 4 vCPUs (Intel Xeon), summing to 5.4 min.", "r²SCAN single point with band energies, 2 runs (5 atoms, 400 k-points): 35 s (bands at 452 k-points) and 47 s (bands at 1,221 k-points) on 16 vCPUs (Intel Xeon).", "BoltzTraP2, band interpolation and Boltzmann transport, 4 runs (5 atoms, 4 bands): from 10 s (84 irreducible k-points) to 22 s (1,221 irreducible k-points) on 4 vCPUs (Intel Xeon), summing to 56 s.", "Together these used 47 vCPU-minutes."]}}